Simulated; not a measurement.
{"formula": "Bi4O4Se3", "space_group": "Amm2", "property": "dielectric response", "method": {"name": "r²SCAN perturbation theory, at 0 K", "program": "dft", "known_error": "In our tests of r²SCAN on salts of Pb or Bi, without spin–orbit coupling, the electronic permittivity was typically 26% too low where it was over 10 (6 crystals)."}, "notes": ["r²SCAN can greatly overstate the polar distortion of a salt of Pb or Bi, and the frequencies and the static permittivity may then be well off.", "The indices and the reflectance, at normal incidence, hold well below the gap and above the vibrations, and the polarisability is by Clausius and Mossotti's relation. A single permittivity is a mean over directions, and the single index and the reflectance follow from the mean electronic permittivity. The principal indices are listed lowest first, and the birefringence is their spread.", "Tensors have x along a and y in the plane of a and b, and a Born tensor is that of the atom at its site's listed position, with a row for each direction of the field. An element's sites are numbered in the structure's order.", "The listed frequencies are harmonic, at Γ and transverse, with each degenerate set given once, and a negative one is imaginary. Stability away from Γ wasn't calculated.", "The remaining notes are on the crystal's structure and ground state.", "The ground state's two gaps alone don't show whether spin–orbit coupling has inverted the bands.", "Without spin–orbit coupling, the gap in r²SCAN of a compound of Pb, Bi or Po can be far wider than the real one, as it is in PbTe and Bi₂Te₃.", "With spin–orbit coupling a gap in r²SCAN is usually too narrow, unless the bands are inverted, so it needn't be nearer the real one than the gap without."], "caution": "Some of these results are doubtful; see the notes after them.", "structure": {"cell": {"a": 8.379, "b": 3.923, "c": 13.282}, "sites": [["Bi", "2a", 0, 0, 0], ["Bi", "2b", 0.5, 0, 0.0165], ["Bi", "4c", 0.2324, 0, 0.6879], ["O", "2a", 0, 0, 0.5824], ["O", "2b", 0.5, 0, 0.612], ["O", "4c", 0.2402, 0, 0.0848], ["Se", "2a", 0, 0, 0.2969], ["Se", "4c", 0.3542, 0, 0.3516]], "relaxed_in": "r²SCAN", "starting_structure": "a calculated one, made by putting other elements into a structure from the Materials Project or the Crystallography Open Database and relaxing it with the learned potential PET-OMat"}, "values": {"static_permittivity": null, "electronic_permittivity": 11.1, "ionic_permittivity": null, "refractive_index": 3.33, "principal_refractive_indices": [2.953, 3.253, 3.73], "birefringence": 0.776, "reflectance_below_the_gap": 0.289, "electronic_polarisability_Å3_per_formula_unit": 40.2, "static_permittivity_tensor": null, "electronic_permittivity_tensor": [[13.9, 0, 0], [0, 10.6, 0], [0, 0, 8.72]], "born_charges_e": [{"site": "Bi1", "mean": 5.01, "tensor": [[4.34, 0, 0], [0, 5.61, 0], [0, 0, 5.08]]}, {"site": "Bi2", "mean": 5.71, "tensor": [[5.21, 0, 0], [0, 6.34, 0], [0, 0, 5.57]]}, {"site": "Bi3", "mean": 5.94, "tensor": [[6.03, 0, -0.14], [0, 6.68, 0], [-0.47, 0, 5.12]]}, {"site": "O1", "mean": -3.75, "tensor": [[-3.37, 0, 0], [0, -4.33, 0], [0, 0, -3.56]]}, {"site": "O2", "mean": -3.96, "tensor": [[-4.64, 0, 0], [0, -3.98, 0], [0, 0, -3.27]]}, {"site": "O3", "mean": -3.66, "tensor": [[-3.76, 0, 0.28], [0, -3.91, 0], [0.5, 0, -3.33]]}, {"site": "Se1", "mean": -4.14, "tensor": [[-5.89, 0, 0], [0, -3.88, 0], [0, 0, -2.64]]}, {"site": "Se2", "mean": -1.71, "tensor": [[-0.09, 0, -0.48], [0, -2.65, 0], [0.03, 0, -2.38]]}], "infrared_active_frequencies_cm-1": [-24, 29, 50, 56, 64, 73, 76, 78, 83, 87, 99, 121, 126, 127, 151, 194, 223, 232, 289, 297, 317, 328, 342, 365, 378, 407, 419], "permittivity_that_each_adds": null, "other_optical_frequencies_cm-1": [42, 99, 296], "highest_polar_longitudinal_frequency_cm-1": 469}, "ground_state": {"method": "r²SCAN", "program": "dft", "energy_above_hull_meV_per_atom": 49, "magnetic_order": "none"}, "notes_on_the_results": {"notes": ["The least direct gap is only 1.23 eV in r²SCAN, whose gaps are usually too narrow, and spin–orbit coupling is left out, so the electronic permittivity and the figures that follow from it may be far off.", "The static permittivity is too unsure to count as a result. A vibration at Γ is imaginary, at 24i cm⁻¹, so in r²SCAN the crystal would distort, unless zero-point motion or heat holds it. The ions' response holds only at a minimum. Moving the atoms along the vibration at 24i cm⁻¹ would lower the space group to Cm. From the electrons and the real vibrations alone, the static permittivity would be 55.5 along a, 437 along b and 41.0 along c, with a mean of 178.", "The lowest optical vibration's kinetic energy is 56% Bi and 40% Se, and the highest one's 97% O.", "By site, the lowest vibration's kinetic energy is 52% Bi3, 24% Se2 and 16% Se1.", "Spin–orbit coupling more than halves the gap in r²SCAN, so these values, which leave it out, may be far off."]}, "run_times": {"this_property": ["r²SCAN DFPT Γ-point phonons, permittivity and Born charges with their ground state (11 atoms, 120 k-points, further k-points of its own for the field's response): 79 s on 16 vCPUs (AMD EPYC).", "r²SCAN DFPT Γ-point phonons with their ground state (11 atoms, 432 k-points): 2.1 min on 16 vCPUs (AMD EPYC).", "Together these used 54 vCPU-minutes."]}}